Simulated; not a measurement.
{"formula": "Ti5TaC3", "space_group": "C2/m", "property": "optical response and colour of a metal", "method": {"name": "r²SCAN", "program": "dft", "known_error": "In our tests on 21 metals, its reflectance near 633 nm missed the measured one by 4 percentage points in the median, but by 19 to 28 in copper, TiN and AuAl₂, and in an earlier test by 38 in VN."}, "notes": ["The spectrum is that of independent particles, without local fields or spin–orbit coupling. The free electrons' damping isn't calculated, but taken as 0.1 eV. The transitions between bands are smeared by 0.1 eV, and their lifetimes, which would smooth peaks and dips, are left out.", "A reflectance is a flat surface's at normal incidence, and the colour is that of its mirror reflection in daylight. They and ε are means over polarisations. The film is free-standing and has that mean ε, and the sunlight is AM1.5G. The sphere is far smaller than the wavelength, and a value for a range is a mean over photon energy.", "The lowest plasmon is taken as the first energy at which ε₁ rises through zero with an ε₂ under 2, or under 5 if that zero is sharp. The strongest peak of energy loss can lie far higher. Over 8 eV ε₁ often grazes zero, so the plasmon can be many eV wide, and another zero could have counted. Its energy hasn't been tested against measurement."], "values": {"unscreened_plasma_energy_of_free_electrons_eV": 3.37, "least_unscreened_plasma_energy_over_polarisations_eV": 3.11, "polarisation_of_plasmon_and_onset": "in the direction in which the crystal conducts best", "lowest_plasmon_eV": 16.91, "interband_onset_eV": null, "reflectance_percent": {"450 nm": 45, "550 nm": 44, "633 nm": 44, "650 nm": 44}, "permittivity_at_633_nm": {"ε1": 5.7, "ε2": 15}, "interband_ε2": {"0.5 eV": 23, "0.75 eV": 21, "1 eV": 22, "1.25 eV": 21, "1.5 eV": 18, "2 eV": 15, "3 eV": 13, "5 eV": 8.3}, "colour_CIELAB": {"L*": 72, "a*": -1, "b*": -1, "C*": 1}, "sunlight_absorbed_by_an_opaque_piece_percent": 51, "daylight_through_a_10_nm_film_percent": 29, "width_of_hyperbolic_range_eV": 0.0, "absorption_of_a_small_sphere_in_water_um2_per_um3": {"400 to 700 nm": 14, "700 to 1350 nm": 6.7}, "mean_interband_ε2_from_800_to_2500_nm": 21}, "structure": {"cell": {"a": 9.509, "b": 7.107, "c": 7.805, "beta": 115.04}, "sites": [["Ti", "4g", 0, 0.2995, 0], ["Ti", "4i", 0.2333, 0, 0.0289], ["Ti", "4i", 0.432, 0, 0.6343], ["Ti", "8j", 0.1689, 0.2018, 0.6692], ["Ta", "4i", 0.0989, 0, 0.3006], ["C", "2a", 0, 0, 0], ["C", "2c", 0, 0, 0.5], ["C", "4i", 0.3343, 0, 0.8348], ["C", "4i", 0.3361, 0, 0.332]], "relaxed_in": "r²SCAN", "starting_structure": "a calculated one from the Alexandria database"}, "ground_state": {"method": "r²SCAN", "program": "dft", "energy_above_hull_meV_per_atom": 28, "magnetic_order": "none"}, "notes_on_the_results": {"notes": ["The free electrons' plasma energy is 3.37 eV (3.7 at 46° from a, 3.3 along b and 3.1 at 21° from c). The plasmon is given for light polarised in the direction in which the crystal conducts best. That polarisation's ε₁ first rises through zero at 1.55 eV, but with an ε₂ of 14 that is too damped to count as a plasmon. The lowest zero that is sharp, or has little loss, is the plasmon at 16.91 eV.", "Up to 8 eV, the mean ε₂ of the transitions between bands has a local peak of 11 at 6.5 eV. For light polarised in the direction in which the crystal conducts best, the ε₂ of the transitions between bands is already over 1 at 0.3 eV, the lowest energy that is looked at, so no onset is given. A clear window, in which it stays under 1 just above the plasmon, is looked for only where the plasmon lies under 5 eV.", "At 633 nm, by axis, ε is 3.9 + 9.9i at 52° from a, 5.7 + 18i along b and 7.3 + 18i at 27° from c. Depending on the polarisation, the reflectance runs from 37 to 48%, a contrast of 11 points.", "The absorption of a small sphere of it in water has no strong, clear peak between 0.5 and 5 eV, but rises to 50 μm² per μm³ by 5 eV. The sphere's plasmon needs ε₁ near −3.5 and a small ε₂.", "From 5.67 eV to 6.56 eV, ε₁ is negative for one polarisation and positive for another, and that is the widest of several such stretches. But to count as hyperbolic it has to be larger in size than ε₂ in both, and no such range is 0.05 eV wide. Within that stretch it comes nearest at 6.28 eV, where ε is −3.3 + 9.8i along b and 2.8 + 11i at 52° from a."]}, "run_times": {"this_property": ["r²SCAN single point with independent-particle optics (18 atoms, 240 k-points, 135 empty bands): 18 min on 16 vCPUs (AMD EPYC)."]}}